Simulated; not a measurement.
{"material": "amorphous Y₅₂Hf₄₈ oxide", "family": "amorphous high-κ oxides", "design": {"base": "Hf", "second": "Y", "second_percent": 52, "third": null, "third_percent": 0, "fourth": null, "fourth_percent": 0, "nitrogen": 0}, "nominal_atomic_percent": {"Hf": 17.52, "O": 63.5, "Y": 18.98}, "method": "One cell of this glass, which learned potentials quenched from the melt and DFT then relaxed. One cell's values scatter about the glass's. Springs kept the hot anions from pairing. So fast a quench leaves more disorder than a real glass has, and the composition may really crystallise or unmix. VASP then calculated the cells in r²SCAN+rVV10 at one k-point, without spin. A cell counts as relaxed if no force is over 0.15 eV/Å. A learned potential proposes how the ions follow a strain or a field, and directions in which it slides are pinned. That can leave one cell's modulus a fifth too high. The moduli are Voigt's averages, an upper bound. Neighbours are counted within 1.32 times the cation's usual distance to its three nearest anions, and their means are over the cations. The mean bond length averages each kind of bond's median. The formation energy is from the elements' crystals and molecules, whose runs had their own cutoff and k-meshes, with no correction. The electrons' responses are plain r²SCAN's. The spectrum is of independent electrons on a finer mesh, with the empty bands raised by HSE06's shift. Tauc's line is fitted where α is 30,000 to 200,000 per cm, and no gap is given where it ends well below the cells' lowest transitions. The index is at 633 nm, from ε∞ in a finite field, with that spectrum's dispersion.", "check_against_measurements": {"summary": "Against measurements on dense films and bulk glasses of oxides and oxynitrides, this method's mean error, and its root-mean-square error in a change, were: density 1% low and 5% (45 cases); Young's modulus 18% low and 21% (29 cases); index 1% high and 3% (34 cases); dielectric constant κ 3% low and 37% (76 cases); Tauc gap 13% low and 23% (31 cases, and 1 with no value). Over amorphous materials of all sorts, they were 1% high and 2% for 50 bond lengths, and 1% high and 13% for 53 coordination numbers. No formation energy or thermal conductivity was compared.", "properties": {"density": {"bar": "met", "least_change_taken_as_resolved": "12%"}, "Young's modulus": {"bar": "missed, with an error in a change of 21% (23% among films), against a bar of 11% and 64% for predicting no change", "least_change_taken_as_resolved": "26%"}, "refractive index": {"bar": "missed, with an error in a change of 4.1% among films, against a bar of 3.5% and 19% for predicting no change", "least_change_taken_as_resolved": "7%"}, "dielectric constant κ": {"bar": "missed, with an error in a change of 37% (45% among films), against a bar of 15% and 90% for predicting no change", "least_change_taken_as_resolved": "57%"}, "Tauc gap": {"bar": "missed, with an error in a change of 23%, against a bar of 9% and 39% for predicting no change", "least_change_taken_as_resolved": "26%"}, "mean bond length": {"bar": "missed, with an error in a change of 2.7% among films, against a bar of 2% and 22% for predicting no change", "least_change_taken_as_resolved": "4%"}, "mean coordination number": {"bar": "missed, with an error in a change of 13% (15% among films), against a bar of 10% and 69% for predicting no change", "least_change_taken_as_resolved": "17%"}}}, "atoms_in_the_cell": {"Hf": 18, "O": 66, "Y": 20}, "density_g_per_cm3": 7.042, "youngs_modulus_gpa": 128.061, "mean_coordination": 6.289, "mean_bond_length_angstrom": 2.209, "formation_energy_ev_per_atom": -3.797, "bulk_modulus_gpa": 121.066, "shear_modulus_gpa": 48.372, "failures": [], "structure_from_the_learned_potential": {"cubic_cell_side_angstrom": 11.267, "positions_angstrom": {"Hf": [[5.58, 4.86, 4.131], [6.883, 8.184, 10.646], [9.039, 7.588, 5.157], [2.328, 10.815, 9.858], [3.227, 6.042, 6.586], [1.048, 7.668, 0.022], [5.015, 10.65, 8.045], [3.278, 3.111, 3.059], [4.909, 0.098, 0.663], [11.207, 1.771, 9.769], [8.466, 4.432, 6.831], [2.25, 2.558, 7.389], [2.204, 10.771, 2.209], [10.967, 10.109, 4.387], [6.301, 3.081, 0.955], [6.016, 5.097, 9.436], [10.0, 10.038, 10.164], [7.539, 10.537, 5.07]], "O": [[4.745, 6.038, 8.124], [2.456, 1.248, 3.526], [5.777, 10.108, 6.165], [0.204, 2.793, 8.059], [9.189, 9.607, 5.75], [4.871, 4.154, 10.909], [0.192, 11.201, 2.636], [7.259, 3.681, 10.466], [2.005, 8.993, 1.324], [0.434, 11.197, 10.581], [10.526, 8.693, 0.347], [9.511, 5.105, 1.367], [7.508, 10.662, 3.102], [6.335, 4.766, 2.235], [9.984, 3.578, 5.461], [3.9, 1.48, 6.766], [2.614, 6.422, 10.955], [9.918, 0.568, 4.534], [7.696, 6.293, 9.709], [10.874, 8.882, 8.697], [4.304, 10.524, 2.412], [5.359, 6.798, 10.672], [7.313, 4.211, 5.053], [9.849, 0.495, 8.731], [2.639, 3.923, 1.295], [9.628, 2.616, 10.552], [6.558, 4.222, 7.692], [7.11, 8.279, 4.604], [7.986, 6.692, 6.732], [4.775, 3.108, 4.565], [6.321, 1.296, 11.231], [1.948, 9.684, 3.967], [6.225, 0.903, 8.265], [8.369, 8.935, 9.559], [10.363, 2.698, 2.372], [4.958, 6.182, 5.46], [2.065, 1.427, 9.174], [2.91, 3.851, 8.813], [8.477, 2.652, 7.677], [2.923, 10.456, 7.833], [5.672, 8.837, 8.737], [1.91, 4.39, 6.45], [7.586, 1.097, 5.697], [3.616, 8.063, 6.905], [0.856, 3.419, 10.724], [3.758, 5.097, 3.234], [2.817, 0.528, 0.464], [11.014, 6.226, 10.413], [9.564, 6.001, 4.001], [9.858, 5.092, 8.225], [0.769, 6.621, 1.891], [7.693, 2.379, 2.181], [4.448, 7.514, 2.446], [1.93, 6.782, 5.162], [4.347, 10.898, 10.002], [10.662, 7.178, 6.375], [1.982, 8.832, 9.805], [1.279, 3.911, 3.582], [7.626, 7.762, 1.212], [10.146, 8.51, 3.58], [1.947, 6.574, 8.134], [0.675, 10.209, 6.098], [5.962, 9.652, 0.424], [4.581, 2.189, 1.66], [8.855, 0.011, 0.01], [1.151, 1.504, 5.974]], "Y": [[0.293, 5.285, 5.171], [3.068, 2.831, 10.749], [9.943, 1.447, 6.666], [1.22, 8.516, 7.313], [4.194, 5.767, 1.089], [7.907, 1.486, 9.659], [8.748, 3.992, 3.244], [6.041, 2.33, 6.514], [2.431, 7.624, 3.187], [9.686, 7.256, 1.846], [9.071, 0.709, 2.03], [2.639, 11.182, 5.631], [0.886, 4.906, 8.968], [9.186, 4.725, 10.503], [3.748, 7.567, 9.313], [5.886, 7.808, 6.586], [0.348, 1.951, 3.928], [6.109, 8.881, 2.519], [9.444, 7.289, 8.415], [0.461, 4.38, 1.468]]}}, "structure_relaxed_by_dft": {"cubic_cell_side_angstrom": 11.255, "positions_angstrom": {"Hf": [[5.576, 4.861, 4.124], [6.866, 8.181, 10.61], [9.029, 7.58, 5.152], [2.315, 10.8, 9.85], [3.232, 6.039, 6.568], [1.037, 7.66, 0.019], [4.99, 10.676, 8.034], [3.269, 3.105, 3.08], [4.902, 0.1, 0.667], [11.203, 1.774, 9.757], [8.463, 4.426, 6.817], [2.256, 2.545, 7.385], [2.195, 10.763, 2.205], [10.96, 10.091, 4.37], [6.288, 3.078, 0.953], [6.006, 5.098, 9.43], [9.981, 10.036, 10.155], [7.525, 10.507, 5.06]], "O": [[4.748, 6.044, 8.1], [2.452, 1.239, 3.523], [5.769, 10.107, 6.169], [0.218, 2.8, 8.048], [9.183, 9.59, 5.738], [4.863, 4.144, 10.901], [0.191, 11.193, 2.629], [7.25, 3.688, 10.456], [1.987, 8.983, 1.323], [0.433, 11.191, 10.587], [10.51, 8.687, 0.347], [9.505, 5.097, 1.358], [7.5, 10.65, 3.093], [6.35, 4.764, 2.237], [9.975, 3.566, 5.457], [3.914, 1.435, 6.779], [2.59, 6.393, 10.924], [9.907, 0.564, 4.522], [7.683, 6.301, 9.686], [10.888, 8.883, 8.703], [4.292, 10.51, 2.414], [5.345, 6.786, 10.66], [7.297, 4.183, 5.05], [9.848, 0.493, 8.731], [2.633, 3.904, 1.308], [9.624, 2.618, 10.549], [6.556, 4.221, 7.692], [7.106, 8.276, 4.6], [7.984, 6.669, 6.722], [4.752, 3.118, 4.588], [6.307, 1.304, 11.215], [1.939, 9.672, 3.963], [6.22, 0.917, 8.272], [8.364, 8.935, 9.529], [10.358, 2.699, 2.37], [4.964, 6.186, 5.448], [2.052, 1.42, 9.156], [2.929, 3.838, 8.805], [8.463, 2.648, 7.672], [2.893, 10.434, 7.835], [5.657, 8.847, 8.734], [1.935, 4.377, 6.44], [7.604, 1.072, 5.721], [3.611, 8.066, 6.881], [0.862, 3.416, 10.718], [3.759, 5.097, 3.226], [2.805, 0.53, 0.471], [10.978, 6.245, 10.37], [9.557, 5.986, 4.003], [9.855, 5.078, 8.204], [0.765, 6.608, 1.876], [7.686, 2.369, 2.174], [4.432, 7.514, 2.417], [1.924, 6.774, 5.155], [4.334, 10.915, 9.99], [10.656, 7.184, 6.364], [1.993, 8.814, 9.814], [1.288, 3.903, 3.599], [7.617, 7.767, 1.193], [10.131, 8.496, 3.568], [1.953, 6.563, 8.112], [0.668, 10.205, 6.083], [5.937, 9.642, 0.406], [4.577, 2.196, 1.679], [8.827, 0.011, 0.01], [1.165, 1.494, 5.974]], "Y": [[0.29, 5.278, 5.186], [3.07, 2.815, 10.749], [9.92, 1.426, 6.661], [1.229, 8.512, 7.298], [4.174, 5.755, 1.079], [7.9, 1.498, 9.656], [8.727, 3.99, 3.228], [6.061, 2.33, 6.509], [2.413, 7.61, 3.18], [9.666, 7.248, 1.838], [9.069, 0.709, 2.03], [2.65, 11.152, 5.62], [0.894, 4.9, 8.959], [9.175, 4.727, 10.485], [3.739, 7.561, 9.303], [5.88, 7.805, 6.597], [0.342, 1.951, 3.942], [6.104, 8.864, 2.502], [9.458, 7.282, 8.411], [0.461, 4.363, 1.479]]}}, "run_times": ["melt and quench on the learned potential PET-MAD-S 1.6 (with VASP's single points, to correct its pressure), 6 runs (96 to 104 atoms): 7,079 to 14,884 s each on 4 vCPUs (AMD EPYC).", "r²SCAN+rVV10 relaxation in VASP, 6 runs (96 to 104 atoms): 472 to 7,644 s each on 16 vCPUs (AMD EPYC, Intel Xeon).", "r²SCAN response to a field in VASP, 4 runs (96 to 104 atoms): 1,933 to 3,213 s each on 16 vCPUs (AMD EPYC).", "r²SCAN+rVV10 force constants in VASP, 4 runs (96 to 104 atoms): 607 to 1,058 s each on 16 vCPUs (AMD EPYC).", "r²SCAN+rVV10 elastic constants in VASP, 6 runs (96 to 104 atoms): 1,005 to 2,116 s each on 16 vCPUs (AMD EPYC).", "HSE06 levels in VASP, 4 runs (96 to 104 atoms): 305 to 1,297 s each on 16 vCPUs (AMD EPYC).", "r²SCAN optical spectrum in VASP, 4 runs (96 to 104 atoms): 846 to 1,387 s each on 16 vCPUs (AMD EPYC)."]}